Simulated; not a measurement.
{"formula": "Ca4RhAg", "space_group": "C2/c", "property": "surface energy and work function", "of": {"face": "(1 1 0)", "termination": "Ag, with Ca at 0.09 Å beneath it as cut"}, "method": {"name": "r²SCAN on a slab", "program": "dft", "known_error": "In our r²SCAN tests, work functions were 0.2 eV too low on average and up to 0.7 (37 faces of 16 crystals), and five elements' mean surface energies within 21% of measurement; compounds' are untested."}, "notes": ["The surface stress is rough: in our test on one face of a metal, it went from 0.8 to 1.9 N/m with the mesh and the thickness.", "The cut breaks 11.7 Ca–Ag (3.11 to 3.29 Å) and 7.8 Ca–Ca (3.72 to 3.82 Å) bonds per nm², for the two new faces together.", "The slab is bare and stoichiometric. A learned potential (PET-OMat) chose its cut and starting positions, from which r²SCAN relaxed it. A reconstruction may have been missed, and no other thickness was tried."], "values": {"surface_energy_J_per_m2": 0.56, "work_function_eV": 2.94, "tensile_surface_stress_averaged_over_directions_N_per_m": 0.3, "outer_atoms_move_out_from_slab_middle_A": {"Ag": -0.19}}, "structure": {"cell": {"a": 9.346, "b": 13.703, "c": 6.463, "beta": 122.2}, "sites": [["Ca", "8f", 0.1176, 0.1711, 0.0898], ["Ca", "8f", 0.2111, 0.4386, 0.2854], ["Rh", "4e", 0, 0.0008, 0.25], ["Ag", "4e", 0, 0.6369, 0.25]], "relaxed_in": "r²SCAN", "starting_structure": "a calculated one from the Alexandria database", "slab": {"atoms": 24, "thickness_A": 13.7, "surface_cell": {"a": 6.46, "b": 8.29, "gamma": 72.5}}}, "ground_state": {"method": "r²SCAN", "program": "dft", "energy_above_hull_meV_per_atom": 0, "magnetic_order": "none"}, "run_times": {"this_property": ["The learned potential PET-OMat, first guess at the structure, which DFT may not use (12 atoms): 9 s on 4 vCPUs (AMD EPYC).", "The learned potential PET-OMat, screening and relaxations of candidate slabs, 3 runs (at most 112 atoms): from 47 s (1 face) to 3.5 min (14 faces) on 16 vCPUs, summing to 5.6 min.", "r²SCAN relaxation in a fixed cell, 4 runs (24 atoms, cell with vacuum): from 32 s (30 k-points, 5 steps) to 62 s (25 k-points, 5 steps) on 16 vCPUs (AMD EPYC), summing to 3.0 min.", "r²SCAN single point, 7 runs: from 28 s (24 atoms, 63 k-points, cell with vacuum) to 79 s (24 atoms, 49 k-points, cell with vacuum) on 16 vCPUs, summing to 5.7 min.", "Together these used 3.8 vCPU-hours.", "These runs were for 4 cuts of its faces together."]}}